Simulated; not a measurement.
{"step": "cyclo[C(CHCH2)CHCHCHCHCH]* → cyclo[C(CHCH)CHCHCHCHCH]* + H*", "face": "Ru(10-11)", "about": "Part of a network of reactions for the thermal atomic layer deposition of Ru on itself. The slab was cut from the crystal at rev-vdW-DF2's lattice (a = 2.711, c = 4.276 Å), and is 6.5 Å thick, with its lowest 50% of atoms held. In rev-vdW-DF2 its surface energy is 10% above that of the lowest face that was tried, (0001). In rev-vdW-DF2's tests of this slab with Cl, CO and an adatom, a finer k-mesh than the energies' moved an energy of adsorption by up to 0.02 eV (1.0%), a wider cell (where the site was the same) by 0.008 eV (0.4%), and more held layers by 0.09 eV (4.8%), where the percentages are of those energies' mean size.", "method": "Plane-wave PAW DFT in our DFT code. rev-vdW-DF2 made the structures and vibrations, from starts that learned potentials proposed, and r²SCAN+rVV10, optB88-vdW and RPBE are single points on those structures. optB88-vdW is close kin to rev-vdW-DF2, so their agreement shows little, and RPBE has no dispersion, so it binds large fragments too weakly. A star marks what is adsorbed. Each fragment is alone in its cell on a clean face, where a film that grows is crowded and rough. Energies are electronic, with no zero-point energy unless they say so. The slab is Ru56, with its lowest 28 atoms held, in a cell of 0.93 nm² by 22.5 Å, with a dipole correction. Its k-mesh is 2×2 shifted for structures and 3×3 for energies, which are extrapolated from a Gaussian smearing of 0.2 eV. Each energy had a search for lower electronic states. rev-vdW-DF2's also tested for a magnet, and the other methods have spin only where it found one. Wavenumbers are with the slab held still, so by the reduced mass the stretch of a bond to one of its atoms is too low, by up to about half where that atom is much the lighter. Reactants and products are each at their lowest found, and apart, from runs that aren't among those timed here. Free molecules and solids were relaxed in rev-vdW-DF2 too, in cells and meshes of their own, and each method has one cutoff for them and the slab. Atoms count as bonded within 1.22 times the sum of their covalent radii plus 0.1 Å, and hollows of different stacking aren't told apart.", "search": "The learned potential PET-MAD began 18 scans and 40 guesses with the bonds half made, and refined the lowest, which it also tried at 24 other places. Another learned potential climbed from 32 copies of the lowest tops. DFT tried 3 of the lowest paths, and a lower one may exist. Moves between sites and conformers are taken to be faster than the step. One calculator jumped between all these structures, which is the likely cause of any warning on its trajectory's energy.", "known_errors": ["Against 15 barriers of small molecules on Ru, Rh, Ir and NiAl, derived from measurements (three are those of functionals that match molecular beams, one of them RPBE), the mean absolute error was 0.41 eV (46% of the mean size) in rev-vdW-DF2, 0.50 (55%) in r²SCAN+rVV10, 0.35 (39%) in optB88-vdW and 0.16 (18%) in RPBE. On average rev-vdW-DF2 put the 7 from the gas 0.56 eV (77%) too low, the 5 splittings on the surface 0.29 eV (31%) too low and the 3 recombinations 0.28 eV (22%) too high. In rev-vdW-DF2, 29 differences between them of over 0.2 eV (0.87 on average) were 58% off, and 86% had the right sign. So rev-vdW-DF2 missed our pass mark (0.2 eV and 25%, with differences under 50% off and 85% right in sign). RPBE met it. Trends between faces are barely tested. No measured case had a halogen, a precursor or a large ligand, or was on Mo or a silicide.", "A random 162 steps were searched again on PET-MAD alone, about three times as hard and from another seed. In rev-vdW-DF2 its top was over 0.1 eV lower (about 14% of a typical barrier) in 24, and that much higher in 11. Only 10 of the lower ones were converged saddles that lead to the products, and those were at most 0.5 eV lower.", "As a test of the program alone, VASP made r²SCAN+rVV10 single points on the same structures for 1099 steps of smaller fragments without spin. Its barriers differed from our DFT code's by a mean 0.004 eV (0.6% of their mean size), and by at most 0.03."], "outcome": "The top is a saddle that was converged on DFT's forces, with a negative curvature along its mode. DFT relaxations from its two sides gave the structures before and after it. Those could stop at 0.05 eV/Å, so either may be a shelf and no true minimum.", "top_above_the_reactants_eV": {"rev-vdW-DF2": 0.42, "r²SCAN+rVV10": 0.43, "optB88-vdW": 0.46, "RPBE": 0.47, "range": "0.05 eV, 11% of their mean size (0.04 eV without RPBE)"}, "top_above_the_free_molecule_eV": {"rev-vdW-DF2": -3.63, "r²SCAN+rVV10": -4.15, "optB88-vdW": -3.29, "RPBE": -1.25, "range": "2.90 eV, 94% of their mean size (0.86 eV without RPBE)", "signs": "agree"}, "reaction_energy_eV": {"rev-vdW-DF2": -0.22, "r²SCAN+rVV10": -0.27, "optB88-vdW": -0.16, "RPBE": -0.16, "range": "0.11 eV, 54% of their mean size (0.11 eV without RPBE)", "signs": "agree"}, "rates": {"about": "By transition-state theory, at kT/h over the highest in free energy of the top and the two sides, with no tunnelling, diffusion or count of equivalent paths. Where two fragments meet, a constant is per site, and is to be multiplied by both coverages. The adsorbate's atoms vibrate harmonically on a rigid slab, with imaginary modes and those under 50 cm⁻¹ raised to that, which understates the entropy of what is loosely bound.", "°C": [200, 300, 400], "forward": {"rev-vdW-DF2_zero_point_change_to_the_top_eV": -0.13, "rev-vdW-DF2_prefactor_over_the_top_at_300_°C_per_s": "7.9e+12", "log10_rate_constant_per_s": {"rev-vdW-DF2": [9.8, 10.4, 10.8], "r²SCAN+rVV10": [9.7, 10.3, 10.7], "optB88-vdW": [9.3, 10.0, 10.5], "RPBE": [9.3, 10.0, 10.5], "range": [0.5, 0.4, 0.3], "range_without_RPBE": [0.5, 0.4, 0.3]}}, "backward": {"rev-vdW-DF2_zero_point_change_to_the_top_eV": -0.01, "rev-vdW-DF2_prefactor_over_the_top_at_300_°C_per_s": "9.6e+12", "log10_rate_constant_per_s": {"rev-vdW-DF2": [6.3, 7.5, 8.3], "r²SCAN+rVV10": [5.6, 6.9, 7.9], "optB88-vdW": [6.4, 7.6, 8.4], "RPBE": [6.3, 7.5, 8.4], "range": [0.8, 0.7, 0.5], "range_without_RPBE": [0.8, 0.7, 0.5]}}, "from_the_gas": {"about": "Of an ideal gas that is trapped at every collision, and then either leaves or takes this step, on 15 sites a nm².", "collisions_per_site_and_s_at_10_Pa": [7900.0, 7200.0, 6600.0], "log10_chance_per_collision": {"rev-vdW-DF2": [0.0, 0.0, 0.0], "r²SCAN+rVV10": [0.0, 0.0, 0.0], "optB88-vdW": [0.0, 0.0, 0.0], "RPBE": [0.0, 0.0, 0.0], "range": [0.0, 0.0, 0.0], "range_without_RPBE": [0.0, 0.0, 0.0]}}}, "in_rev-vdW-DF2": {"apart": {"cyclo[C(CHCH2)CHCHCHCHCH]*": "C to 2 Ru (×2); C to 1 Ru (×5)", "cyclo[C(CHCH)CHCHCHCHCH]*": "C to 2 Ru; C to 1 Ru (×7)", "H*": "H to 3 Ru"}, "along_the_path": {"before": {"eV_against_the_top_on_the_structures_mesh": -0.42, "parting_C1–H3_Å": 1.13, "bonded": "C to 2 Ru; C to 1 Ru (×6)"}, "top": {"eV_against_the_top_on_the_structures_mesh": 0.0, "parting_C1–H3_Å": 1.63, "bonded": "C to 2 Ru; H to 1 Ru; C to 1 Ru (×7)"}, "after": {"eV_against_the_top_on_the_structures_mesh": -0.6, "parting_C1–H3_Å": 3.06, "bonded": "C to 2 Ru; H to 3 Ru; C to 1 Ru (×7)"}}, "at_the_top": {"bonds_to_the_slab_Å": {"C1–Ru(s)": [2.09, 2.18], "H3–Ru(s)": [1.67], "C4–Ru(s)": [2.15], "C6–Ru(s)": [2.53], "C7–Ru(s)": [2.2], "C9–Ru(s)": [2.15], "C11–Ru(s)": [2.38], "C13–Ru(s)": [2.24], "C15–Ru(s)": [2.17]}, "own_bonds_Å": {"C1–C4": 1.43, "C4–C6": 1.46, "C6–C7": 1.44, "C7–C9": 1.46, "C9–C11": 1.45, "C11–C13": 1.44, "C6–C15": 1.46, "C13–C15": 1.46}, "bader_charge_e": -0.79, "bader_charges_e": {"C1": -0.27, "C4": -0.12, "C6": -0.06, "C7": -0.11, "C9": -0.12, "C11": -0.12, "C13": -0.11, "C15": -0.12}, "work_function_eV": {"clean": 5.2, "with_it": 4.14}, "d_band_centre_of_the_bonded_atoms_when_clean_eV": -1.38, "largest_move_of_a_slab_atom_Å": 0.15, "wavenumbers_cm-1": "821i 76 106 175 273 300 331 363 427 434 459 470 496 523 557 602 622 729 749 756 770 817 827 854 889 895 952 967 1054 1096 1113 1150 1196 1244 1316 1321 1358 1366 1397 1418 1780 2998 3006 3010 3017 3046 3051 3085", "structure_Å": "C1 0.00 0.00 1.65; H2 0.98 0.10 2.13; H3 -0.63 1.50 1.77; C4 -0.80 -1.09 2.13; H5 -0.33 -1.81 2.81; C6 -2.24 -1.23 1.93; C7 -3.09 -0.07 1.93; H8 -2.67 0.86 2.32; C9 -4.54 -0.23 2.06; H10 -5.07 0.56 2.60; C11 -5.10 -1.57 2.14; H12 -6.08 -1.67 2.61; C13 -4.26 -2.72 2.06; H14 -4.61 -3.65 2.52; C15 -2.81 -2.57 1.93; H16 -2.19 -3.35 2.36; Ru(s) -0.35 -1.45 0.06; Ru(s) -0.43 1.36 0.12; Ru(s) -2.73 -0.03 -0.24; Ru(s) -5.37 -0.03 0.09; Ru(s) -5.37 -2.77 0.11; Ru(s) -2.71 -2.79 -0.23"}}, "notes": ["No barrier was sought between the gas and its adsorbed state."], "run_times": ["a search for a fragment's poses with the learned potential PET-MAD (72 atoms): 455 s on 16 vCPUs (AMD EPYC).", "a search for a step's saddles with the learned potential PET-MAD (72 atoms): 441 s on 16 vCPUs (Intel Xeon).", "rev-vdW-DF2 search for a saddle and its ends in our DFT code, with the learned potential PET-MAD choosing the steps (72 atoms): 749 s on 16 vCPUs (Intel Xeon).", "rev-vdW-DF2 relaxation of a slab in our DFT code (56 atoms): 27 s on 16 vCPUs (AMD EPYC).", "rev-vdW-DF2 single point on a slab in our DFT code, with a search for lower electronic states, 3 runs (56 to 72 atoms): 19 to 404 s each on 16 vCPUs (AMD EPYC, Intel Xeon).", "r²SCAN+rVV10 single point on a slab in our DFT code, with a search for lower electronic states, 2 runs (56 to 72 atoms): 134 to 176 s each on 16 vCPUs (AMD EPYC).", "optB88-vdW single point on a slab in our DFT code, with a search for lower electronic states, 2 runs (56 to 72 atoms): 45 to 47 s each on 16 vCPUs (AMD EPYC).", "RPBE single point on a slab in our DFT code, with a search for lower electronic states, 2 runs (56 to 72 atoms): 65 to 77 s each on 16 vCPUs (Intel Xeon).", "searches for saddles and their ends with a learned potential, and not DFT (72 atoms): 19 s on one shared H100.", "rev-vdW-DF2 force constants of an adsorbate by finite differences in our DFT code, 3 runs (72 atoms): 975 to 1,030 s each on 16 vCPUs (Intel Xeon)."]}